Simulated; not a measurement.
{"formula": "ZnS", "space_group": "F-43m", "property": "vacancy", "of": {"defect": "Zn vacancy", "charge": 0}, "method": {"name": "r²SCAN supercell, relaxed in a fixed cell", "program": "dft", "known_error": "In 25 pure metals the vacancy's energy was 0.3 eV from the measured one on average and up to 1.1 eV off, and five vacancies other than O's in compounds with a gap were 0.2 to 1.1 eV too low; no alloy or metallic compound was checked, and of magnetic compounds only two oxides, whose O vacancies were 0.3 and 0.9 eV too high."}, "notes": ["It is in a supercell of 64 atoms that repeats every 10.8 Å.", "In the compound the chemical potential of Zn is at most its element's, and wherever it is lower, the vacancy costs less by as much.", "A hybrid might put the form with bonded anions lowest, since a functional without exact exchange favours holes that are spread out. HSE with 34.5% exact exchange and spin–orbit coupling puts the Te–Te pair of CdTe's Cd vacancy 0.52 eV under the tetrahedral form (Kavanagh et al., arXiv:2103.00984).", "This functional tends to spread holes that may really be localised, with a distortion and a deep level, and no starting structure was made to localise a single one.", "Only the neutral defect was calculated, though in a crystal with a gap a charged one may cost less.", "The remaining notes are on the crystal's structure and ground state.", "The gap in r²SCAN is typically 20 to 30% too narrow, by our tests."], "caution": "Some of these results are doubtful; see the notes after them.", "values": {"formation_energy_with_its_atom_put_in_its_element_eV": 4.65, "the_same_with_no_atom_moved_eV": 4.77, "element_as": "hcp Zn (space group P6_3/mmc)", "change_of_net_moment_muB": null}, "structure": {"cell": {"a": 5.39}, "sites": [["Zn", "4a", 0, 0, 0], ["S", "4c", 0.25, 0.25, 0.25]], "relaxed_in": "r²SCAN", "starting_structure": "a measured one from the Crystallography Open Database"}, "ground_state": {"method": "r²SCAN", "program": "dft", "energy_above_hull_meV_per_atom": 0, "magnetic_order": "none"}, "notes_on_the_results": {"notes": ["The energy with no atom moved is rough, since it adds the gain by relaxing as found on the relaxation's coarser k-points.", "Relaxing moves the nearest atoms: 4 S by 0.05 Å inwards.", "It has a moment of 1.49 μB. This cell's electrons don't divide between the spins in whole numbers, as a lone defect's would, so its moment is unsure. The crystal's gap in r²SCAN is 2.70 eV, and the vacancy leaves 2.0 holes in the valence band or near it.", "The final run's finer k-points raised the vacancy's energy by 0.11 eV, which is included. A learned potential (PET-OMat) gave DFT its first guess, and found no other low minimum by pushing the atoms around this vacancy. A further starting structure for DFT had a new bond between two of the vacancy's anions. That gave no clearly lower form. Also relaxed: the same site from a starting structure with bonded anions, 0.26 eV higher (its largest move is S's 0.85 Å and its shortest new contact is S–S at 2.13 Å)."]}, "run_times": {"this_property": ["The learned potential PET-OMat, relaxations of a supercell with a vacancy (63 atoms, 1 defect position): 28 s on 16 vCPUs (AMD EPYC).", "r²SCAN relaxation in a fixed cell, 4 runs (4 k-points): from 14 s (64 atoms, 4 steps) to 24 s (63 atoms, spin-polarised, 3 steps) on 16 vCPUs (AMD EPYC), summing to 70 s.", "r²SCAN single point, 5 runs: from 4 s (2 atoms, 128 k-points) to 90 s (63 atoms, 4 k-points, spin-polarised) on 4 vCPUs (AMD EPYC), summing to 3.9 min.", "r²SCAN single point, 5 runs (63 atoms, spin-polarised): from 22 s (4 k-points) to 44 s (3×3×3 k-mesh) on 16 vCPUs (AMD EPYC), summing to 2.6 min.", "Together these used 84 vCPU-minutes.", "Its runs, timed or not, include those on the perfect crystal, but not any shared ones behind its element's energy."]}}